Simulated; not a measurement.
{"film": "amorphous In–Ga–Zn oxide (In:Ga:Zn = 4:1:1)", "defect": "one added H", "method": "Plane-wave PAW DFT in VASP 6.6.1, with the potentials In_d, Ga_d_GW, Zn, O and H, at 450 eV, in a periodic amorphous cell of about 72 metal atoms, made self-consistent at the one k-point (¼, ¼, ¼). Each run begins with a rough one in PBEsol, which in a charged cell gives a BRMIX warning, as it starts from neutral atoms. Every run is a single point at a structure that r²SCAN relaxed in our DFT code, in a cell that a learned potential had quenched. A defect's structure is a minimum from a search about one site. It needn't be the lowest there, nor its charge the stable one. The cell has one defect for about 100 O, and a uniform background cancels any charge. Its O are matched to the perfect film's by the least movement, which also names any vacant site, and a distance from the defect is from the nearest of that site and its H. r²SCAN and LAK are meta-GGAs, and HSE06 is a screened hybrid. A quadrupole coupling, as NMR sees it, is C_Q = eQV_zz/h, where V_zz is the largest principal value in size of the electric field gradient at the nucleus, with the atoms at rest and no spin. η is that tensor's asymmetry, from 0 to 1, and near 1 the sign of C_Q means little. Q is 2.85783 for ²H, −25.58 for ¹⁷O, 772 for ¹¹⁵In, 107 for ⁷¹Ga and 122 for ⁶⁷Zn, in mb (Pyykkö, Mol. Phys. 116, 1328, 2018), the last good to 8%. The cores are frozen, so their polarisation is left out. The atoms described are any H, any hydroxyl's O, the nearest metal to any H on metal and, where electrons are trapped, the nearby metal or pair of metals whose spheres gain most s electrons in r²SCAN. Beside an H, those must also match the metals that hold the electrons in our DFT code. If that leaves no O or no metal, the most changed one is added, which is that within 4 Å whose 1s level the defect moves most, up or down. In, Ga and Zn count as bonded to O within 2.65, 2.35 and 2.5 Å, and to H within 2.45, 2.2 and 2.25, and H to O within 1.3.", "film's_making": "The film is modelled by 7 cubic, periodic and stoichiometric cells of 174 atoms, with no surface and no hydrogen of their own. A learned potential cooled each from a melt, at 10 K/ps from 1,900 to 700 K, at no pressure. 1 more of this film's cells was dropped for beginning to crystallise. r²SCAN relaxed the cells to zero pressure, though a cube keeps a shear stress of about 1 GPa, and aged them: it put a vacancy (neutral, and +2) or a proton at each O, or a hydride beside each metal atom, relaxed, undid that and relaxed again, and kept any form that was over 0.04 eV lower with no O–O or metal–metal bond. A wider search can still find lower ones. A sputtered or ALD film isn't made so, and its structure may differ.", "known_errors": "Against PySCF's r²SCAN with all electrons in 11 small molecules, the gradients at In, Ga and Zn were on average 10 to 12% too small with the usual potentials, and 2 to 4% with semicore ones, which free the next s and p shells. With either they were about 4% too small at O, and 3% too large at H. In four cells of amorphous InGaZnO₄, semicore potentials raised In's by 10%, Ga's by 9% and Zn's by 4%. No value here is corrected for that. In five defects' cells with the usual potentials, a cutoff of 600 eV or four k-points moved an element's in r²SCAN by under 1% on average. No larger cell was tried, and no second code has repeated a film.", "lab_check": "Against seven measured couplings of Zn, Ga and O in crystalline oxides and hydroxides, r²SCAN's median miss was 20%, which misses our bar of 15%, LAK's 20% and HSE06's 18%. r²SCAN's were 20 to 26% too small at three Ga, 43% at the one Zn, and up to 17% too large at three O. With semicore potentials, which we tried afterwards, its median miss was 18%. We found none at In or H, or in a film.", "series": "Quadrupole couplings: added H atoms in amorphous In–Ga–Zn oxide (In:Ga:Zn = 4:1:1)", "cell": {"name": "cell 7, site 106", "atoms_with_no_defect": "In48 Ga12 Zn12 O102", "side_Å": 13.24, "film's_density_g/cm³": 6.37}, "charge": "−1", "hydrogen_is": "H on metal", "atoms_within_4_Å_of_the_defect_or_described_below,_by_their_numbers_in_this_cell,_xyz_in_Å": "H 174: 0.00 0.00 0.00; Ga 54: 1.30 0.12 0.84; O 137: -0.70 -1.95 -1.35; O 93: 0.78 1.95 1.48; O 161: 2.23 -1.19 -0.49; O 106: -2.31 1.42 -0.03; In 18: -2.27 -0.05 -1.57; O 163: 1.08 -0.50 2.67; O 79: -1.42 -2.05 1.66; O 98: -0.78 0.37 -3.01; In 19: -1.15 2.67 1.19; O 172: 3.11 0.69 0.96; In 21: 1.17 -2.96 -0.98; Ga 59: 2.30 -0.63 -2.34; O 138: 2.12 1.15 -2.46; In 6: -1.89 -3.08 -0.09; In 42: 0.30 -2.50 2.73; O 123: -1.72 1.00 3.21; O 136: -3.44 -1.63 -0.54; O 109: 1.45 -2.06 -3.01; In 32: 0.28 1.54 3.62", "about_this_form": ["This form came from a search for H on metal, which usually isn't the lowest at this charge: in r²SCAN a hydroxyl beside a metal–metal bond is often lower."], "nuclei": [{"nucleus": "²H of atom 174", "is": "an H on metal", "neighbours_(and_how_many_O_each_metal_has)": "Ga at 1.55 Å (4 O); nearest O at 2.47 and 2.57 Å", "C_Q_MHz": {"r²SCAN": 0.079, "LAK": 0.083, "HSE06": 0.08}, "η": {"r²SCAN": 0.03, "LAK": 0.04, "HSE06": 0.03}}, {"nucleus": "¹⁷O of atom 161", "is": "the most changed O within 4 Å", "neighbours_(and_how_many_O_each_metal_has)": "Ga at 1.93 Å (4 O), Ga at 2.08 Å (4 O), In at 2.13 Å (6 O), In at 2.21 Å (6 O)", "from_the_defect_Å": 2.58, "in_the_perfect_film": "Ga at 1.84 Å (4 O), Ga at 1.96 Å (4 O), In at 2.18 Å (6 O), In at 2.48 Å (6 O)", "moved_from_there_Å": 0.28, "in_the_perfect_film_in_r²SCAN": {"C_Q_MHz": -3.8, "η": 0.5}, "C_Q_MHz": {"r²SCAN": 1.75, "LAK": 1.69, "HSE06": 1.91}, "η": {"r²SCAN": 0.14, "LAK": 0.24, "HSE06": 0.13}}, {"nucleus": "⁷¹Ga of atom 54", "is": "the nearest metal to an H on metal", "neighbours": "O at 1.91, 1.94, 2.01 and 2.08 Å; H at 1.55 Å; nearest metal In at 3.04 Å", "from_the_defect_Å": 1.55, "in_the_perfect_film": "O at 1.84, 1.86, 1.86 and 1.87 Å; nearest metal In at 2.91 Å", "moved_from_there_Å": 0.37, "in_the_perfect_film_in_r²SCAN": {"C_Q_MHz": -17.9, "η": 0.66}, "C_Q_MHz": {"r²SCAN": -36.9, "LAK": -37.0, "HSE06": -38.1}, "η": {"r²SCAN": 0.41, "LAK": 0.4, "HSE06": 0.4}}], "other_atoms_within_4_Å": {"columns": "the atom (and its neighbours), its distance from the defect in Å, C_Q in MHz in the perfect film in r²SCAN, the same here in r²SCAN, LAK and HSE06, and η here in r²SCAN", "rows": ["O 137 (In4) 2.47 2.50 3.04 2.84 3.29 0.32", "O 93 (In3Ga) 2.57 3.22 -2.43 -2.22 -2.63 0.31", "O 106 (In3) 2.71 5.86 5.79 5.27 6.13 0.88", "In 18 (6 O) 2.76 136 169 168 178 0.53", "O 163 (In2GaZn) 2.92 3.52 3.31 3.13 3.48 0.74", "O 79 (In3) 2.99 5.63 6.19 5.76 6.48 0.30", "O 98 (In3) 3.13 5.35 5.26 4.90 5.52 0.90", "In 19 (5 O) 3.15 -163 -172 -170 -183 0.95", "O 172 (In2Ga) 3.33 4.10 4.09 3.73 4.36 0.33", "In 21 (6 O) 3.33 168 205 202 215 0.53", "Ga 59 (4 O) 3.34 -33.1 -25.8 -25.9 -27.0 0.66", "O 138 (In2Ga) 3.45 5.39 5.42 4.97 5.68 0.26", "In 6 (6 O) 3.61 132 145 143 152 0.33", "In 42 (6 O) 3.72 -223 -216 -215 -227 0.67", "O 123 (In3) 3.78 -2.46 -2.29 -2.04 -2.52 0.82", "O 136 (In4) 3.85 1.60 1.93 1.82 2.01 0.78", "O 109 (In2Ga) 3.93 3.83 3.75 3.63 3.82 0.45", "In 32 (6 O) 3.94 -212 -161 -159 -171 0.88"]}, "run_times": ["r²SCAN ground state, with core levels and field gradients, in VASP, 2 runs (174 to 175 atoms): 529 to 580 s each on 16 vCPUs (Intel Xeon).", "LAK ground state, with core levels and field gradients, in VASP (175 atoms): 595 s on 16 vCPUs (Intel Xeon).", "HSE06 ground state, with core levels and field gradients, in VASP (175 atoms): 3,478 s on 16 vCPUs (Intel Xeon)."]}